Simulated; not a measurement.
{"formula": "RbFePaO5", "space_group": "C2/c", "property": "relaxed structure and formation energy", "method": {"name": "r²SCAN+U (U = 2.5 eV on Fe)", "program": "dft", "known_error": "On oxides and halides with a U in our tests, it missed measured formation enthalpies by 0.03 eV per atom and volumes by 1% on average."}, "notes": ["A learned potential took the relaxation's first steps, and DFT finished it. No distortion of lower symmetry was looked for, except any that an order of spins or orbitals brings, so the crystal may be unstable against one.", "The values with spin–orbit coupling rest on a further run, with no atom moved and the spins started along c. All the others leave it out. With Pa to Cm we haven't tested the coupling's effect on the formation energy against measurement, and it can differ much between functionals and between programs.", "The hull is built from a list of measured and predicted phases of these elements, in the same method. Most of those were relaxed by a learned potential and then loosely by DFT, which in a few left the potential's cell as it was.", "The energies of the metals with a U, and of O₂, F₂ and Cl₂, each have a shift that is fitted to measured formation enthalpies.", "A label such as O1 counts that element's sites, in the structure's order.", "The formation energy is relative to bcc Rb, Fe's fitted energy, tetragonal Pa and O₂'s fitted energy.", "Our list of phases has no other structure of this formula, so none was compared.", "Few compounds of Pa have been made, so a missing competing phase is likelier than usual.", "Protactinium has no stable isotope, so this crystal is radioactive.", "Its gap is called direct or indirect in the zone of the magnetic cell, which is twice as large as the crystal's primitive cell and folds its bands.", "Its band edges weren't searched for again with spin–orbit coupling, so its gap with that may be too wide. Its two gaps alone don't show whether spin–orbit coupling has inverted the bands.", "In our tests on oxides, the gap in r²SCAN with a U missed measured ones by 0.5 eV on average, and was about as often too wide as too narrow.", "With spin–orbit coupling a gap in r²SCAN+U is usually too narrow, unless the bands are inverted, so it needn't be nearer the real one than the gap without.", "r²SCAN+U can choose the wrong magnetic order, or give one to a crystal that really has none."], "caution": "Some of these results are doubtful; see the notes after them.", "values": {"formation_energy_eV_per_atom": -2.524, "energy_above_hull_meV_per_atom": 162, "band_gap_eV": 0.5, "gap_is_direct": false, "least_direct_gap_eV": 0.53, "density_g_per_cm3": 5.46, "volume_Å3_per_atom": 17.2, "magnetic_order": "antiferromagnetic", "kind_of_order_is_decided_in_this_method": true, "net_moment_μB_per_formula_unit": 0.0, "formation_energy_with_spin_orbit_eV_per_atom": -2.541, "band_gap_with_spin_orbit_eV": 0.33, "dimensions_of_bonding": 3, "is_polar": false, "nearest_neighbours_Å": {"Fe–O": 1.8, "Pa–O": 2.12, "Rb–O": 2.69}, "neighbours": {"Rb": "7 O at 2.69 to 3.12 Å", "Fe": "4 O (2 at 1.80 and 2 at 1.81 Å) [FeO₄, with angles of 99, 101, 102 and 128°]", "Pa": "6 O (2 at 2.12, 2 at 2.19 and 2 at 2.20 Å) [PaO₆ octahedron, angles 85 to 95°]", "O1": "2 Pa at 2.12 Å (140° apart) and 1 Rb at 2.69 Å", "O2": "1 Fe at 1.81 Å, 1 Pa at 2.20 Å and 2 Rb at 2.92 and 3.12 Å", "O3": "1 Fe at 1.80 Å, 1 Pa at 2.19 Å and 1 Rb at 2.80 Å"}, "shortest_distances_of_other_pairs_Å": {"Rb–Fe": 3.62, "Fe–Pa": 3.7, "Rb–Pa": 3.79, "Pa–Pa": 3.98}, "lowest_mixture_of_other_formulas": [{"formula": "RbPaO3", "space_group": "Pm-3m", "share_of_atoms": 0.625, "formation_energy_eV_per_atom": -3.445, "structure_is_from": "the Materials Project"}, {"formula": "Fe2O3", "space_group": "R-3c", "share_of_atoms": 0.312, "formation_energy_eV_per_atom": -1.703, "structure_is_from": "the Materials Project"}, {"formula": "O2", "share_of_atoms": 0.062}], "energy_above_that_mixture_meV_per_atom": 162}, "structure": {"cell": {"a": 7.957, "b": 10.155, "c": 7.962, "beta": 121.21}, "sites": [["Rb", "4e", 0, 0.3362, 0.25], ["Fe", "4e", 0, 0.6924, 0.25], ["Pa", "4a", 0, 0, 0], ["O", "4e", 0, 0.0713, 0.25], ["O", "8f", 0.0894, 0.1958, 0.6364], ["O", "8f", 0.1998, 0.4231, 0.8674]], "relaxed_in": "r²SCAN+U (U = 2.5 eV on Fe)", "before_relaxation": {"source": "a calculated one from the Alexandria database", "space_group": "C2/c", "cell": {"a": 7.703, "b": 10.084, "c": 8.2, "beta": 116.63}, "sites": [["Rb", "4e", 0, 0.3327, 0.25], ["Fe", "4e", 0, 0.6907, 0.25], ["Pa", "4a", 0, 0, 0], ["O", "4e", 0, 0.0611, 0.25], ["O", "8f", 0.079, 0.1983, 0.6107], ["O", "8f", 0.203, 0.4251, 0.8861]]}}, "notes_on_the_results": {"notes": ["Through its 4 O, Fe shares corners with 4 Pa. Through its 6 O, Pa shares corners with 4 Fe and 2 Pa (Pa–O–Pa 140°). That count leaves out Rb.", "Occupations of the d shells' natural orbitals, out of 1 for each spin, with U = 2.5 eV on Fe: Fe, majority 0.99 × 4, 0.71 and minority 0.34, 0.25 × 2, 0.19, 0.16.", "The electrons with a U may settle in several states, and this is the lowest that a search found in this cell."]}, "run_times": {"relaxation_and_ground_state": ["The learned potential PET-OMat, first guess at the structure, which DFT may not use (16 atoms): 12 s on 4 vCPUs (AMD EPYC).", "r²SCAN+U single point, 6 runs: from 38 s (16 atoms, 84 k-points, light settings) to 52 s (16 atoms, 36 k-points, spin-polarised) on 4 vCPUs (Intel Xeon), summing to 4.6 min.", "r²SCAN+U single point, 24 runs (spin-polarised): from 7 s (16 atoms, 84 k-points, light settings) to 65 s (32 atoms, 48 k-points, light settings) on 16 vCPUs, summing to 9.8 min.", "r²SCAN+U search for the lowest filling of the orbitals, 2 runs (spin-polarised, light settings): 34 s (32 atoms, 8 k-points) and 98 s (16 atoms, 12 k-points) on 4 vCPUs (Intel Xeon).", "r²SCAN+U relaxation, 2 runs (16 atoms, spin-polarised): 42 s (84 k-points, 2 steps) and 5.7 min (150 k-points, 12 steps) on 16 vCPUs.", "r²SCAN+U single point with band energies, 4 runs (32 atoms, spin-polarised): from 34 s (72 k-points, bands at 10 k-points) to 69 s (72 k-points, bands at 103 k-points) on 16 vCPUs, summing to 3.4 min.", "r²SCAN+U+SOC single point with band energies (32 atoms, 24 k-points, bands at 12 k-points): 9.8 min on 16 vCPUs (Intel Xeon).", "Together these used 8.3 vCPU-hours."]}}